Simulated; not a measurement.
{"material": "amorphous SiO₂/largely crystalline HfO₂ with an oxide layer of 50% Be and 50% Tm", "family": "dipole layers between amorphous silica and largely crystalline hafnia", "design": {"dopant": "Be", "codopant": "Tm", "share": 50}, "added_cations_1e14_per_cm2": {"Be": 3.63, "Tm": 3.63}, "method": "Learned potentials made this structure. NEP89 quenched the two films, and PET-MAD relaxed them, and then, with every mass set to 25 u, melted the middle of the stack at 5000 K, held it at 3200 K for 4.5 ps, cooled it to 1400 K in 9 ps and then to 100 K, and relaxed it. r²SCAN in our DFT code at 500 eV (PAW, Γ point, dipole correction) then relaxed it for up to 12 steps, towards 0.12 eV/Å. Atoms tagged 0 stayed where the potentials put them, and those tagged 2 moved as one body. The undoped stacks' and crystalline oxides' values were calculated beforehand in our DFT code, with the same PAW files. A threshold shift is the vacuum step of a blank, which is the same stack with a layer of HfO₂, less this stack's. The learned potential is poor for open 4f shells, so it melted Lu in place of Tm, and only the DFT relaxation tells the two apart. There Tm is trivalent, with its 4f electrons held in the core, so their levels are left out of the gap.", "check_against_measurements": "This method missed its check: for six elements, differences between mean shifts were 0.32 V off, where 0.25 was allowed and predicting no change gives 0.44. That supports a large change's direction, and not its size. The other quantities are unchecked. No measured shift was compared for Be. No measured shift was compared for Tm.", "limits": "There is no silicon channel, gate metal or fixed charge, and the layer was put at the interface by hand. The potentials have no explicit long-range electrostatics. PET-MAD's energies favour large dipoles more than r²SCAN's do, so it probably exaggerates differences between layers. The slab's free faces can set its gap. The melt's height is fixed by an assumed volume for each oxide, which the added thickness mostly repeats.", "note": "This is one small glass. Its step scatters from glass to glass by 0.6 to 1.2 V, depending on the layer, so only the mean of many is a prediction. A state's shares are as our DFT code divides it among the atoms, and another division would give other shares.", "caution": "Some of these results are doubtful; see the notes after them.", "zero_of_the_shifts": "The blank only adds HfO₂ to HfO₂, which should shift nothing, yet its vacuum step lies 0.26 ± 0.05 V from that of the stack with no layer, for an unknown cause. So the zero of these shifts is unsure by about that much, and those from the blank were mostly more negative than the measured ones. This layer's mean shift is negative from the blank and positive from the stack with no layer, so the calculation doesn't show which way it moves a threshold.", "threshold_shift_of_all_cells_V": {"mean": -0.06, "standard_error": 0.083, "cells": 127, "mean_from_the_stack_with_no_layer": 0.203}, "r2SCAN": {"vacuum_step_hafnia_less_silica_eV": -0.012, "slab_gap_eV": 4.168, "highest_filled_state_shares": {"O": 0.95, "Si": 0.0, "Hf": 0.04, "Tm": 0.0, "Be": 0.0}, "lowest_empty_state_shares": {"O": 0.71, "Si": 0.2, "Hf": 0.03, "Tm": 0.04, "Be": 0.02}, "threshold_shift_V": -1.894, "largest_force_left_eV_per_angstrom": 0.084, "dopants": {"Be": {"effective_coordination_number": 3.33, "oxygen_bond_angstrom": 1.595, "share_of_its_oxygens_on_Si": 0.17, "share_of_its_oxygens_on_Hf": 0.83}, "Tm": {"effective_coordination_number": 5.19, "oxygen_bond_angstrom": 2.236, "share_of_its_oxygens_on_Si": 0.33, "share_of_its_oxygens_on_Hf": 0.81}}, "Si_O_Si_bridges": 42, "oxygens_on_one_Si": 12, "O_O_bonds": 0}, "structure_from_the_learned_potentials": {"cell_angstrom": [10.5, 10.5, 28.0], "elements": "O O O O O Si O Si O O O O Si O Si O Si O Si O O O O Si O Si Si Si O Si O O O Si O Si Si O Si Si O O Si O O Si O Si O O O O O O O Si Si O O O O Si O O O O O O Si O O Si O Hf O O O O Hf Hf O O Hf O O Hf O O Hf O Hf O O O O O Hf O Hf O O O O O O O Hf O O O Hf Hf Hf O O Hf O Hf Hf O O O Hf Hf Hf O O O O O O Hf Hf Hf O O Hf O O O O O O Hf O O Tm Be O Be Tm Tm O O O O Tm O Be O Be O", "tags": "000101110101011001100000000101101110000000101101110011000101111110111101122221211211221121212222121122221221211221121212221111222112111211111212111111111111111111", "positions_angstrom": [[1.98, 3.914, 7.785], [7.871, 2.614, 7.903], [5.545, 5.747, 6.407], [1.501, 10.423, 11.087], [4.013, 0.08, 5.827], [4.655, 3.163, 9.544], [4.489, 7.22, 9.935], [2.796, 3.849, 11.82], [9.98, 6.447, 5.026], [9.983, 5.787, 12.318], [4.756, 4.007, 8.175], [4.854, 1.578, 9.281], [0.583, 4.335, 8.515], [6.265, 8.614, 10.629], [1.218, 1.026, 12.273], [0.914, 9.46, 8.765], [7.845, 2.907, 6.288], [3.261, 3.536, 10.291], [4.116, 0.179, 8.926], [8.814, 4.104, 5.767], [8.344, 1.584, 5.453], [6.611, 7.559, 8.084], [1.002, 4.284, 5.372], [5.262, 9.753, 6.443], [1.362, 9.98, 6.251], [8.335, 0.04, 5.975], [10.143, 5.045, 5.866], [0.578, 9.255, 10.383], [5.351, 8.254, 5.82], [3.136, 3.827, 15.729], [8.944, 10.129, 14.671], [2.798, 0.661, 8.079], [1.948, 2.494, 12.248], [8.94, 0.585, 11.432], [4.07, 4.159, 12.756], [9.176, 7.733, 5.664], [5.084, 4.227, 6.605], [10.095, 8.07, 6.961], [2.203, 3.553, 6.197], [0.196, 9.522, 7.316], [6.27, 3.27, 6.037], [4.989, 9.603, 8.03], [7.985, 0.856, 14.234], [9.394, 0.018, 7.23], [8.499, 1.369, 10.094], [7.1, 4.543, 10.869], [2.123, 1.965, 5.892], [4.618, 8.567, 10.923], [9.554, 9.643, 10.905], [6.84, 6.006, 10.248], [6.756, 10.362, 6.314], [8.835, 9.25, 5.046], [1.429, 0.064, 13.617], [4.102, 8.337, 12.434], [10.26, 2.956, 8.688], [2.582, 0.539, 6.48], [6.294, 7.138, 6.537], [0.854, 7.681, 10.877], [7.734, 7.048, 5.856], [2.478, 5.095, 14.94], [8.395, 3.995, 10.084], [0.688, 6.063, 11.237], [0.622, 5.178, 9.889], [3.762, 1.867, 17.633], [3.873, 9.854, 10.286], [10.331, 5.324, 7.468], [5.84, 3.539, 10.608], [2.043, 5.368, 11.942], [8.763, 2.69, 9.219], [6.466, 1.059, 14.835], [3.7, 4.014, 5.789], [6.126, 7.306, 9.618], [10.248, 2.178, 17.354], [1.886, 7.364, 21.447], [5.383, 0.681, 22.974], [0.135, 0.994, 21.148], [5.382, 3.488, 22.912], [5.502, 4.837, 18.728], [8.886, 2.114, 21.442], [4.942, 0.711, 16.376], [1.788, 2.313, 19.201], [1.883, 0.681, 22.97], [3.742, 3.492, 18.836], [5.221, 10.027, 18.002], [5.387, 8.741, 22.921], [5.386, 7.365, 21.451], [3.665, 7.59, 17.244], [4.261, 0.892, 12.96], [3.636, 10.03, 22.546], [1.905, 7.63, 19.237], [0.137, 10.032, 22.544], [4.919, 9.372, 15.313], [3.635, 0.995, 21.154], [8.886, 5.928, 22.972], [5.381, 5.927, 22.974], [7.139, 8.773, 20.969], [3.531, 9.851, 13.93], [0.135, 6.247, 21.152], [8.987, 3.502, 16.075], [5.3, 7.609, 19.261], [1.884, 5.928, 22.968], [3.635, 6.248, 21.152], [1.882, 3.488, 22.907], [7.135, 6.249, 21.159], [8.705, 2.273, 14.534], [3.629, 3.518, 20.957], [0.133, 4.777, 22.537], [2.016, 10.149, 18.72], [0.135, 8.768, 20.966], [8.866, 4.878, 19.214], [0.166, 3.672, 18.872], [3.631, 4.778, 22.538], [5.384, 2.113, 21.445], [8.894, 2.316, 19.414], [2.74, 8.066, 14.721], [7.137, 10.031, 22.55], [5.49, 2.423, 19.382], [1.884, 2.113, 21.438], [5.414, 6.344, 17.393], [1.888, 8.739, 22.916], [8.884, 3.489, 22.911], [0.13, 3.519, 20.954], [8.877, 6.29, 17.794], [3.596, 8.867, 18.873], [0.15, 9.025, 18.662], [0.017, 7.496, 17.324], [7.133, 3.522, 20.959], [7.135, 0.999, 21.161], [8.887, 8.74, 22.924], [1.863, 4.805, 18.923], [3.043, 0.376, 15.773], [7.133, 4.778, 22.543], [7.171, 3.546, 18.811], [1.768, 1.225, 17.269], [4.952, 6.617, 15.364], [8.89, 0.682, 22.972], [0.233, 9.348, 14.906], [3.672, 4.68, 17.078], [7.592, 4.771, 16.95], [7.705, 2.224, 17.282], [10.329, 4.856, 17.091], [3.644, 8.771, 20.964], [8.968, 10.268, 18.453], [8.886, 7.367, 21.452], [1.878, 2.908, 16.129], [7.409, 4.448, 12.449], [1.812, 6.195, 17.362], [8.786, 4.805, 13.016], [7.761, 0.659, 12.567], [10.063, 6.168, 13.967], [7.142, 9.034, 18.799], [5.39, 2.517, 13.39], [8.94, 7.705, 19.317], [10.43, 7.519, 14.433], [4.429, 2.942, 15.208], [7.157, 7.37, 17.366], [3.634, 6.316, 13.714], [9.243, 4.942, 14.481], [8.922, 1.371, 18.107], [10.154, 1.401, 12.146], [4.1, 7.998, 15.699], [0.575, 10.024, 16.714]]}, "structure_after_r2SCAN": {"cell_angstrom": [10.5, 10.5, 28.0], "elements": "O O O O O Si O Si O O O O Si O Si O Si O Si O O O O Si O Si Si Si O Si O O O Si O Si Si O Si Si O O Si O O Si O Si O O O O O O O Si Si O O O O Si O O O O O O Si O O Si O Hf O O O O Hf Hf O O Hf O O Hf O O Hf O Hf O O O O O Hf O Hf O O O O O O O Hf O O O Hf Hf Hf O O Hf O Hf Hf O O O Hf Hf Hf O O O O O O Hf Hf Hf O O Hf O O O O O O Hf O O Tm Be O Be Tm Tm O O O O Tm O Be O Be O", "tags": "000101110101011001100000000101101110000000101101110011000101111110111101122221211211221121212222121122221221211221121212221111222112111211111212111111111111111111", "positions_angstrom": [[1.98, 3.914, 7.785], [7.871, 2.614, 7.903], [5.545, 5.747, 6.407], [1.618, 10.459, 11.078], [4.013, 0.08, 5.827], [4.703, 3.17, 9.542], [4.548, 7.305, 9.988], [2.921, 3.936, 11.83], [9.98, 6.447, 5.026], [9.995, 5.88, 12.124], [4.756, 4.007, 8.175], [4.912, 1.606, 9.207], [0.583, 4.335, 8.515], [6.368, 8.703, 10.562], [1.369, 1.104, 12.253], [0.914, 9.46, 8.765], [7.845, 2.907, 6.288], [3.334, 3.56, 10.292], [4.144, 0.219, 8.899], [8.814, 4.104, 5.767], [8.344, 1.584, 5.453], [6.611, 7.559, 8.084], [1.002, 4.284, 5.372], [5.262, 9.753, 6.443], [1.362, 9.98, 6.251], [8.335, 0.04, 5.975], [10.143, 5.045, 5.866], [0.683, 9.297, 10.395], [5.351, 8.254, 5.82], [3.632, 4.146, 15.582], [9.299, 10.271, 14.719], [2.798, 0.661, 8.079], [2.11, 2.574, 12.284], [9.099, 0.646, 11.405], [4.244, 4.339, 12.652], [9.176, 7.733, 5.664], [5.084, 4.227, 6.605], [10.095, 8.07, 6.961], [2.203, 3.553, 6.197], [0.196, 9.522, 7.316], [6.27, 3.27, 6.037], [4.989, 9.603, 8.03], [8.394, 1.027, 14.23], [9.394, 0.018, 7.23], [8.514, 1.393, 10.095], [7.165, 4.58, 10.82], [2.123, 1.965, 5.892], [4.736, 8.698, 10.904], [9.668, 9.69, 10.905], [6.868, 6.061, 10.283], [6.756, 10.362, 6.314], [8.835, 9.25, 5.046], [1.631, 0.195, 13.603], [4.281, 8.534, 12.424], [10.26, 2.956, 8.688], [2.582, 0.539, 6.48], [6.294, 7.138, 6.537], [0.998, 7.724, 10.828], [7.734, 7.048, 5.856], [2.876, 5.444, 14.901], [8.441, 4.058, 10.007], [0.791, 6.118, 11.164], [0.71, 5.211, 9.839], [4.268, 2.23, 17.439], [3.941, 9.945, 10.28], [10.331, 5.324, 7.468], [5.93, 3.538, 10.572], [2.095, 5.407, 11.914], [8.771, 2.698, 9.21], [6.882, 1.35, 14.792], [3.7, 4.014, 5.789], [6.169, 7.357, 9.628], [10.741, 2.562, 17.163], [2.427, 7.767, 21.209], [5.924, 1.084, 22.737], [0.676, 1.398, 20.91], [5.924, 3.892, 22.675], [6.01, 5.247, 18.582], [9.428, 2.517, 21.204], [5.367, 1.016, 16.21], [2.308, 2.726, 18.995], [2.424, 1.085, 22.732], [4.266, 3.864, 18.615], [5.718, 10.365, 17.806], [5.928, 9.145, 22.683], [5.928, 7.768, 21.213], [4.201, 7.889, 17.07], [4.593, 1.085, 12.83], [4.178, 10.433, 22.308], [2.356, 8.026, 18.946], [0.678, 10.435, 22.306], [5.256, 9.661, 15.136], [4.176, 1.399, 20.917], [9.427, 6.332, 22.734], [5.922, 6.331, 22.736], [7.681, 9.176, 20.732], [3.772, 10.152, 13.88], [0.676, 6.651, 20.915], [9.422, 3.762, 15.909], [5.857, 7.988, 19.035], [2.425, 6.331, 22.73], [4.176, 6.652, 20.914], [2.423, 3.892, 22.669], [7.676, 6.652, 20.921], [9.189, 2.427, 14.421], [4.17, 3.921, 20.719], [0.674, 5.181, 22.299], [2.58, 10.538, 18.545], [0.676, 9.172, 20.728], [9.411, 5.3, 18.966], [0.69, 4.102, 18.638], [4.173, 5.181, 22.301], [5.925, 2.517, 21.208], [9.413, 2.739, 19.191], [3.007, 8.326, 14.746], [7.678, 10.434, 22.313], [6.023, 2.806, 19.14], [2.425, 2.516, 21.201], [5.946, 6.673, 17.182], [2.43, 9.143, 22.678], [9.425, 3.893, 22.673], [0.672, 3.922, 20.716], [9.375, 6.662, 17.503], [4.108, 9.204, 18.658], [0.692, 9.421, 18.439], [0.471, 8.007, 16.832], [7.675, 3.926, 20.722], [7.677, 1.402, 20.923], [9.428, 9.144, 22.686], [2.372, 5.212, 18.577], [3.45, 0.746, 15.606], [7.675, 5.182, 22.306], [7.671, 3.942, 18.615], [2.232, 1.594, 17.113], [5.353, 6.936, 15.111], [9.431, 1.086, 22.734], [0.561, 9.342, 14.993], [4.276, 5.007, 16.857], [8.027, 5.135, 16.786], [8.198, 2.578, 17.096], [10.792, 5.248, 16.801], [4.185, 9.175, 20.727], [9.486, 10.675, 18.294], [9.428, 7.771, 21.214], [2.361, 3.26, 15.968], [7.509, 4.436, 12.395], [2.31, 6.554, 16.952], [8.9, 4.914, 12.9], [8.016, 0.748, 12.605], [10.173, 6.354, 13.728], [7.67, 9.405, 18.558], [5.76, 2.728, 13.197], [9.524, 8.077, 19.017], [10.721, 7.66, 14.087], [4.882, 3.263, 15.003], [7.666, 7.75, 17.095], [3.956, 6.595, 13.574], [9.392, 5.156, 14.316], [9.442, 1.751, 17.937], [10.336, 1.525, 11.98], [4.519, 8.284, 15.538], [1.054, 10.453, 16.602]]}, "notes_on_the_results": {"known_limit": "Where our DFT code holds a lanthanide's 4f shell in the core, it uses pslibrary's PAW files with an added f projector. That projector was set by agreement with VASP, so a repeat in VASP isn't wholly independent. "}, "run_times": ["melt and quench of 2 cells with the learned potential PET-MAD, 64 runs (162 atoms): 2,083 to 5,245 s each on 4 vCPUs (AMD EPYC, Intel Xeon).", "r²SCAN relaxation in our DFT code, 128 runs (162 atoms): 116 to 1,040 s each on 16 vCPUs (AMD EPYC, Intel Xeon).", "HSE06 single point in our DFT code, 4 runs (162 atoms): 441 to 1,067 s each on 16 vCPUs (AMD EPYC, Intel Xeon)."]}